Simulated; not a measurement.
{"formula": "La6SnO12", "space_group": "P-1", "property": "magnetic moments under pressure", "method": {"name": "r²SCAN, from cells of slightly less and more volume with the shape and atoms relaxed, at 0 K", "program": "dft", "known_error": "In our tests of r²SCAN on three strongly magnetic metals, the net moment's fall with pressure was within 12% of the measured one in two of them, but three times too small in YFe₂, and in 29 crystals whose d ln m/d ln V was 1 or more, another meta-GGA found no magnetic order in half, and typically differed by a factor of two in the rest."}, "notes": ["The values leave out spin–orbit coupling.", "The remaining notes are on the crystal's structure and ground state.", "Without a U, r²SCAN can turn an insulating oxide or halide with moments into a metal.", "r²SCAN can give a metal moments that are too large, or that the real one lacks, and can choose the wrong order."], "caution": "The crystal's structure or ground state is in some doubt; see the notes after the results.", "structure": {"cell": {"a": 6.768, "b": 6.866, "c": 6.971, "alpha": 98.91, "beta": 101.46, "gamma": 96.77}, "sites": [["La", "2i", 0.1483, 0.6084, 0.2817], ["La", "2i", 0.2963, 0.1352, 0.5986], ["La", "2i", 0.3901, 0.7045, 0.8585], ["Sn", "1a", 0, 0, 0], ["O", "2i", 0.0449, 0.7013, 0.9376], ["O", "2i", 0.0606, 0.9586, 0.2959], ["O", "2i", 0.154, 0.4407, 0.5753], ["O", "2i", 0.2965, 0.0647, 0.9554], ["O", "2i", 0.4119, 0.8224, 0.5612], ["O", "2i", 0.4566, 0.5986, 0.1808]], "relaxed_in": "r²SCAN", "starting_structure": "a calculated one from the Alexandria database"}, "values": {"log_moment_slope_with_log_volume": 0.6, "hydrostatic_bulk_modulus_GPa": 128}, "ground_state": {"method": "r²SCAN", "program": "dft", "energy_above_hull_meV_per_atom": 102, "magnetic_order": "antiferromagnetic"}, "notes_on_the_results": {"notes": ["With 2% less and more volume (steps of 0.02 in ln V), and the shape and atoms relaxed, in the same magnetic order, the pressure changes by +2.66 and −2.44 GPa, which is a bulk modulus of 128 GPa. Each 1% of volume changes a by 0.36%, b by 0.33% and c by 0.30%, and the angles too.", "The integral of the spin density's size, which is 0.11 μB per atom, changes by −1.25% when squeezed and by +1.16% when stretched, so d ln m/d ln V is 0.60.", "The remaining notes are on the crystal's structure and ground state.", "The crystal's relaxation began in space group R-3 with 19 atoms in the primitive cell, and didn't keep that symmetry.", "Against the structure on which the magnetic orders were first compared, the lowest one's relaxation strains the crystal by up to 3.3% and shifts atoms by up to 0.17 Å.", "The ground state's Fermi level lies about 0.2 eV below a gap of about 0.6 eV, with 2 holes between them for every 38 atoms."]}, "run_times": {"this_property": ["r²SCAN relaxation in a fixed cell, 9 runs (38 atoms, 168 k-points, spin-polarised): from 3.1 min (4 steps) to 7.2 min (6 steps) on 16 vCPUs (AMD EPYC), summing to 40 min."]}}